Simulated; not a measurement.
{"series": "Capture at the levels of Ga_Hf–v_O in Hf₀.₅Zr₀.₅O₂ in hafnia's polar orthorhombic form, with Hf and Zr in alternate (001) planes", "what_changes": "the charge", "about": "These values are gathered from the members' own records, and the series may have further members that aren't given here. A pair of members is compared in the methods that have both. The methods disagree on it if two put it in opposite orders, each by more than any stated margin, and it's otherwise too close to tell if one is within that margin. Signs are counted likewise. A percentage is null where the mean size is within the margin. Agreement between methods doesn't show that they're right.", "quantities": [{"quantity": "the level above the valence band, in eV", "methods_and_checks": ["DFT, in supercells of 120 to 224 sites, with the screened hybrid HSE06, r²SCAN with 1/ε∞ of exact exchange (DD-r²SCAN), the middle-range hybrid HISS and plain r²SCAN. Each has its own band edges and its own curves, along the line between the two charges' minima. A small v is a vacancy. HSE06's levels passed their lab check, missing 55 measured ones, mostly in Si, Ge and GaN, by 0.13 eV on average (10% of the gap), while HISS's and r²SCAN's failed it. HSE06's differences within a host missed by 0.14 eV, nearly their own mean size, its only three in oxides were about 0.4 eV too shallow, and no gate oxide or silicon nitride was checked."], "members": [{"member": "(+2/+1)", "note": "It lies on site 2 of O's 4 kinds (2 Hf and 1 Zr at a mean 2.11 Å in the crystal). Its own record has further notes. It's outside the gap in r²SCAN.", "HSE06": 0.52, "DD-r²SCAN": 0.94, "HISS": 1.06, "r²SCAN": -0.15}, {"member": "(+1/0)", "note": "It lies on site 2 of O's 4 kinds (2 Hf and 1 Zr at a mean 2.11 Å in the crystal). 0 is never the stable charge. Its own record has further notes.", "HSE06": 4.11, "DD-r²SCAN": 4.47, "HISS": 4.81, "r²SCAN": 3.24}, {"member": "(0/-1)", "note": "It lies on site 2 of O's 4 kinds (2 Hf and 1 Zr at a mean 2.11 Å in the crystal). 0 is never the stable charge. Its own record has further notes.", "HSE06": 3.34, "DD-r²SCAN": 3.79, "HISS": 4.0, "r²SCAN": 2.56}, {"member": "(-1/-2)", "note": "It lies on site 2 of O's 4 kinds (2 Hf and 1 Zr at a mean 2.11 Å in the crystal).", "HSE06": 5.12, "DD-r²SCAN": 5.5, "HISS": 5.84, "r²SCAN": 4.27}, {"member": "(-2/-3)", "note": "It lies on site 2 of O's 4 kinds (2 Hf and 1 Zr at a mean 2.11 Å in the crystal). Its own record has further notes. In Ga_Hf–v_O(-3), Ga has left its site.", "HSE06": 5.18, "DD-r²SCAN": 5.64, "HISS": 5.93, "r²SCAN": 4.38}], "agreement": {"margin": 0.03, "all methods": {"on_each_member's_sign": {"agree": 4}, "on_each_pair's_order": {"agree": 10, "disagree": 0}}, "DD-r²SCAN against HSE06": {"on_each_member's_sign": {"agree": 5, "disagree": 0}, "on_each_pair's_order": {"agree": 10, "disagree": 0}, "mean_difference": 0.414, "mean_absolute_difference_as_percent_of_the_mean_size": 11.3, "mean_absolute_difference_in_changes_between_members_as_percent_of_their_mean_size": 2.4}, "HISS against HSE06": {"on_each_member's_sign": {"agree": 5, "disagree": 0}, "on_each_pair's_order": {"agree": 10, "disagree": 0}, "mean_difference": 0.674, "mean_absolute_difference_as_percent_of_the_mean_size": 18.4, "mean_absolute_difference_in_changes_between_members_as_percent_of_their_mean_size": 4.3}, "r²SCAN against HSE06": {"on_each_member's_sign": {"agree": 4}, "on_each_pair's_order": {"agree": 10, "disagree": 0}, "mean_difference": -0.794, "mean_absolute_difference_as_percent_of_the_mean_size": 21.7, "mean_absolute_difference_in_changes_between_members_as_percent_of_their_mean_size": 4.2}}}, {"quantity": "the mean of the two charges' relaxation energies, in eV", "methods_and_checks": ["DFT, in supercells of 120 to 224 sites, with the screened hybrid HSE06, r²SCAN with 1/ε∞ of exact exchange (DD-r²SCAN), the middle-range hybrid HISS and plain r²SCAN. Each has its own band edges and its own curves, along the line between the two charges' minima. A small v is a vacancy. These missed their lab check: 20 in HSE06, mostly in GaN, were too large by 0.17 eV on average (53% of their mean), as an offset and not a factor, though changes within a host were good to 28%."], "members": [{"member": "(+2/+1)", "note": "It lies on site 2 of O's 4 kinds (2 Hf and 1 Zr at a mean 2.11 Å in the crystal). Its own record has further notes. HSE06's, DD-r²SCAN's and r²SCAN's rest on an extended curve.", "HISS": 1.54}, {"member": "(+1/0)", "note": "It lies on site 2 of O's 4 kinds (2 Hf and 1 Zr at a mean 2.11 Å in the crystal). 0 is never the stable charge. Its own record has further notes.", "HSE06": 1.31, "DD-r²SCAN": 1.36, "HISS": 1.46, "r²SCAN": 1.22}, {"member": "(0/-1)", "note": "It lies on site 2 of O's 4 kinds (2 Hf and 1 Zr at a mean 2.11 Å in the crystal). 0 is never the stable charge. Its own record has further notes.", "HSE06": 1.66, "DD-r²SCAN": 1.7, "HISS": 1.78, "r²SCAN": 1.54}, {"member": "(-1/-2)", "note": "It lies on site 2 of O's 4 kinds (2 Hf and 1 Zr at a mean 2.11 Å in the crystal). HSE06's and r²SCAN's rest on an extended curve.", "HSE06": 0.87, "DD-r²SCAN": 0.92, "HISS": 0.96, "r²SCAN": 0.77}, {"member": "(-2/-3)", "note": "It lies on site 2 of O's 4 kinds (2 Hf and 1 Zr at a mean 2.11 Å in the crystal). Its own record has further notes. In Ga_Hf–v_O(-3), Ga has left its site.", "HSE06": 0.83, "DD-r²SCAN": 0.85, "HISS": 0.9}]}, {"quantity": "the classical barrier to capturing an electron, in eV, where the level is in the gap and the curves give one under 2.5", "methods_and_checks": ["DFT, in supercells of 120 to 224 sites, with the screened hybrid HSE06, r²SCAN with 1/ε∞ of exact exchange (DD-r²SCAN), the middle-range hybrid HISS and plain r²SCAN. Each has its own band edges and its own curves, along the line between the two charges' minima. A small v is a vacancy. These missed their lab check: half of 16 in HSE06 were 0.12 to 2.3 eV where the measured activation energy is under 0.09, so a high one doesn't show that the real capture is slow."], "members": [{"member": "(+2/+1)", "note": "It lies on site 2 of O's 4 kinds (2 Hf and 1 Zr at a mean 2.11 Å in the crystal). Its own record has further notes. HSE06's is over 2.5."}, {"member": "(+1/0)", "note": "It lies on site 2 of O's 4 kinds (2 Hf and 1 Zr at a mean 2.11 Å in the crystal). 0 is never the stable charge. Its own record has further notes. HSE06's and r²SCAN's rest on an extended curve.", "HSE06": 0.04, "HISS": 0.07, "r²SCAN": 0.01}, {"member": "(0/-1)", "note": "It lies on site 2 of O's 4 kinds (2 Hf and 1 Zr at a mean 2.11 Å in the crystal). 0 is never the stable charge. Its own record has further notes.", "r²SCAN": 0.07}, {"member": "(-1/-2)", "note": "It lies on site 2 of O's 4 kinds (2 Hf and 1 Zr at a mean 2.11 Å in the crystal). HSE06's rests on an extended curve.", "HSE06": 0.04, "DD-r²SCAN": 0.0, "HISS": 0.04}, {"member": "(-2/-3)", "note": "It lies on site 2 of O's 4 kinds (2 Hf and 1 Zr at a mean 2.11 Å in the crystal). Its own record has further notes. In Ga_Hf–v_O(-3), Ga has left its site.", "HSE06": 0.04, "DD-r²SCAN": 0.01, "HISS": 0.03}]}, {"quantity": "the classical barrier to capturing a hole, in eV, where the level is in the gap and the curves give one under 2.5", "methods_and_checks": ["DFT, in supercells of 120 to 224 sites, with the screened hybrid HSE06, r²SCAN with 1/ε∞ of exact exchange (DD-r²SCAN), the middle-range hybrid HISS and plain r²SCAN. Each has its own band edges and its own curves, along the line between the two charges' minima. A small v is a vacancy. These missed their lab check: half of 16 in HSE06 were 0.12 to 2.3 eV where the measured activation energy is under 0.09, so a high one doesn't show that the real capture is slow."], "members": [{"member": "(+2/+1)", "note": "It lies on site 2 of O's 4 kinds (2 Hf and 1 Zr at a mean 2.11 Å in the crystal). Its own record has further notes. DD-r²SCAN's rests on an extended curve.", "DD-r²SCAN": 0.03, "HISS": 0.04}, {"member": "(+1/0)", "note": "It lies on site 2 of O's 4 kinds (2 Hf and 1 Zr at a mean 2.11 Å in the crystal). 0 is never the stable charge. Its own record has further notes."}, {"member": "(0/-1)", "note": "It lies on site 2 of O's 4 kinds (2 Hf and 1 Zr at a mean 2.11 Å in the crystal). 0 is never the stable charge. Its own record has further notes."}, {"member": "(-1/-2)", "note": "It lies on site 2 of O's 4 kinds (2 Hf and 1 Zr at a mean 2.11 Å in the crystal). HSE06's is over 2.5."}, {"member": "(-2/-3)", "note": "It lies on site 2 of O's 4 kinds (2 Hf and 1 Zr at a mean 2.11 Å in the crystal). Its own record has further notes. In Ga_Hf–v_O(-3), Ga has left its site. HSE06's is over 2.5."}]}]}